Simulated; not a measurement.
{"formula": "PrInO3", "space_group": "Pnma", "property": "infrared spectrum", "method": {"name": "r²SCAN, from the harmonic vibrations at Γ and the Born charges", "program": "our DFT code", "known_error": "In our tests of r²SCAN on 200 measured infrared and Raman lines of 41 crystals, half of the frequencies were within 1.6% and nine in ten within 7%, soft ones worst, but no intensity was compared with a measurement; none of those tests used our PAW files with 4f in the core."}, "notes": ["By symmetry, the optical modes are 7Ag + 5B1g + 7B2g + 5B3g, seen in Raman spectra alone; 9B1u + 7B2u + 9B3u, seen in infrared spectra alone; and 8Au, seen in neither.", "Only a few kinds of bond are examined in naming a mode's motion, so it may also stretch others.", "The lines are at their harmonic, transverse frequencies. Stability away from Γ wasn't calculated. Intensities are areas, averaged over directions and for a mole of the formula as it's written. A relative one has the largest as 100, and is null where symmetry forbids the line. Brackets give the direction of the field that is absorbed. Only the main shares of the kinetic energy are given.", "The remaining notes are on the crystal's structure and ground state.", "Pr is calculated as trivalent, with its 4f electrons held in the core, so their moment and levels are left out. Its PAW file is pslibrary's, regenerated with an added f projector that was set by agreement with VASP.", "Pr's filled 4f level can really lie above the anions' bands, and narrow the gap greatly.", "The gap in r²SCAN is usually too narrow, unless a real 4f level lies inside it."], "caution": "Some of these results are doubtful; see the notes after them.", "values": {"infrared_active_lines": 25, "strongest_line_cm-1": 378, "its_intensity_km_per_mol": 663, "total_intensity_km_per_mol": 3957, "highest_polar_longitudinal_frequency_cm-1": 618, "lines": [{"frequency_cm-1": 71, "symmetry": "Au", "relative_intensity": null, "raman_active": false, "kinetic_energy": "Pr 53%, O 24%, In 23%"}, {"frequency_cm-1": 100, "symmetry": "B3u (∥ a)", "relative_intensity": 2, "raman_active": false, "kinetic_energy": "Pr 64%, In 31%"}, {"frequency_cm-1": 107, "symmetry": "Ag", "relative_intensity": null, "raman_active": true, "kinetic_energy": "Pr 95%"}, {"frequency_cm-1": 109, "symmetry": "B2g", "relative_intensity": null, "raman_active": true, "kinetic_energy": "Pr 96%"}, {"frequency_cm-1": 111, "symmetry": "B1u (∥ c)", "relative_intensity": 0, "raman_active": false, "kinetic_energy": "Pr 62%, In 34%"}, {"frequency_cm-1": 114, "symmetry": "B2u (∥ b)", "relative_intensity": 10, "raman_active": false, "kinetic_energy": "In 71%, O 28%"}, {"frequency_cm-1": 117, "symmetry": "B3g", "relative_intensity": null, "raman_active": true, "kinetic_energy": "Pr 87%"}, {"frequency_cm-1": 117, "symmetry": "B1g", "relative_intensity": null, "raman_active": true, "kinetic_energy": "Pr 64%, O 36%"}, {"frequency_cm-1": 126, "symmetry": "Au", "relative_intensity": null, "raman_active": false, "kinetic_energy": "In 66%, Pr 28%"}, {"frequency_cm-1": 131, "symmetry": "Ag", "relative_intensity": null, "raman_active": true, "kinetic_energy": "Pr 76%, O 24%"}, {"frequency_cm-1": 135, "symmetry": "B2u (∥ b)", "relative_intensity": 21, "raman_active": false, "kinetic_energy": "Pr 41%, In 37%, O 23%"}, {"frequency_cm-1": 140, "symmetry": "Au", "relative_intensity": null, "raman_active": false, "kinetic_energy": "In 81%"}, {"frequency_cm-1": 147, "symmetry": "B1u (∥ c)", "relative_intensity": 26, "raman_active": false, "kinetic_energy": "Pr 46%, In 32%, O 22%"}, {"frequency_cm-1": 157, "symmetry": "B3u (∥ a)", "relative_intensity": 4, "raman_active": false, "kinetic_energy": "In 53%, Pr 44%"}, {"frequency_cm-1": 161, "symmetry": "B2g", "relative_intensity": null, "raman_active": true, "kinetic_energy": "Pr 97%"}, {"frequency_cm-1": 183, "symmetry": "B3u (∥ a)", "relative_intensity": 14, "raman_active": false, "kinetic_energy": "In 70%, O 26%"}, {"frequency_cm-1": 184, "symmetry": "Au", "relative_intensity": null, "raman_active": false, "kinetic_energy": "O 70%, In 27%"}, {"frequency_cm-1": 195, "symmetry": "B1u (∥ c)", "relative_intensity": 9, "raman_active": false, "kinetic_energy": "In 91%"}, {"frequency_cm-1": 197, "symmetry": "B2u (∥ b)", "relative_intensity": 34, "raman_active": false, "kinetic_energy": "In 63%, O 37%"}, {"frequency_cm-1": 200, "symmetry": "B1g", "relative_intensity": null, "raman_active": true, "kinetic_energy": "O 73%, Pr 27%"}, {"frequency_cm-1": 219, "symmetry": "B1u (∥ c)", "relative_intensity": 48, "raman_active": false, "kinetic_energy": "O 66%, In 29%"}, {"frequency_cm-1": 219, "symmetry": "Au", "relative_intensity": null, "raman_active": false, "kinetic_energy": "In 87%"}, {"frequency_cm-1": 226, "symmetry": "Ag", "relative_intensity": null, "raman_active": true, "kinetic_energy": "O 75%, Pr 25%"}, {"frequency_cm-1": 228, "symmetry": "B2u (∥ b)", "relative_intensity": 8, "raman_active": false, "kinetic_energy": "In 76%, O 16%"}, {"frequency_cm-1": 239, "symmetry": "B3u (∥ a)", "relative_intensity": 7, "raman_active": false, "kinetic_energy": "In 48%, O 30%, Pr 22%"}, {"frequency_cm-1": 257, "symmetry": "B1u (∥ c)", "relative_intensity": 6, "raman_active": false, "kinetic_energy": "In 57%, Pr 33%"}, {"frequency_cm-1": 260, "symmetry": "B3g", "relative_intensity": null, "raman_active": true, "kinetic_energy": "O 88%"}, {"frequency_cm-1": 267, "symmetry": "B3u (∥ a)", "relative_intensity": 66, "raman_active": false, "kinetic_energy": "O 55%, In 31%"}, {"frequency_cm-1": 269, "symmetry": "B2g", "relative_intensity": null, "raman_active": true, "kinetic_energy": "O 97%"}, {"frequency_cm-1": 285, "symmetry": "B3u (∥ a)", "relative_intensity": 49, "raman_active": false, "kinetic_energy": "O 83%"}, {"frequency_cm-1": 290, "symmetry": "Ag", "relative_intensity": null, "raman_active": true, "kinetic_energy": "O 99%"}, {"frequency_cm-1": 318, "symmetry": "B2g", "relative_intensity": null, "raman_active": true, "kinetic_energy": "O 98%"}, {"frequency_cm-1": 325, "symmetry": "B1u (∥ c)", "relative_intensity": 4, "raman_active": false, "kinetic_energy": "O 91%"}, {"frequency_cm-1": 332, "symmetry": "B1g", "relative_intensity": null, "raman_active": true, "kinetic_energy": "O 94%"}, {"frequency_cm-1": 354, "symmetry": "B2u (∥ b)", "relative_intensity": 84, "raman_active": false, "kinetic_energy": "O 90%"}, {"frequency_cm-1": 356, "symmetry": "Au", "relative_intensity": null, "raman_active": false, "kinetic_energy": "O 92%"}, {"frequency_cm-1": 378, "symmetry": "B1u (∥ c)", "relative_intensity": 100, "raman_active": false, "kinetic_energy": "O 91%"}, {"frequency_cm-1": 387, "symmetry": "Ag", "relative_intensity": null, "raman_active": true, "kinetic_energy": "O 98%"}, {"frequency_cm-1": 398, "symmetry": "B3u (∥ a)", "relative_intensity": 24, "raman_active": false, "kinetic_energy": "O 95%"}, {"frequency_cm-1": 399, "symmetry": "Ag", "relative_intensity": null, "raman_active": true, "kinetic_energy": "O 100%", "motion": "stretches In–O"}, {"frequency_cm-1": 399, "symmetry": "B3g", "relative_intensity": null, "raman_active": true, "kinetic_energy": "O 100%", "motion": "stretches In–O"}, {"frequency_cm-1": 411, "symmetry": "B1g", "relative_intensity": null, "raman_active": true, "kinetic_energy": "O 100%", "motion": "stretches In–O"}, {"frequency_cm-1": 415, "symmetry": "B3g", "relative_intensity": null, "raman_active": true, "kinetic_energy": "O 100%", "motion": "stretches In–O"}, {"frequency_cm-1": 421, "symmetry": "B2g", "relative_intensity": null, "raman_active": true, "kinetic_energy": "O 99%"}, {"frequency_cm-1": 438, "symmetry": "Ag", "relative_intensity": null, "raman_active": true, "kinetic_energy": "O 100%", "motion": "stretches In–O"}, {"frequency_cm-1": 475, "symmetry": "B1u (∥ c)", "relative_intensity": 0, "raman_active": false, "kinetic_energy": "O 99%"}, {"frequency_cm-1": 489, "symmetry": "B3u (∥ a)", "relative_intensity": 17, "raman_active": false, "kinetic_energy": "O 92%"}, {"frequency_cm-1": 491, "symmetry": "Au", "relative_intensity": null, "raman_active": false, "kinetic_energy": "O 94%", "motion": "stretches In–O"}, {"frequency_cm-1": 492, "symmetry": "B2g", "relative_intensity": null, "raman_active": true, "kinetic_energy": "O 100%"}, {"frequency_cm-1": 508, "symmetry": "B2u (∥ b)", "relative_intensity": 8, "raman_active": false, "kinetic_energy": "O 96%", "motion": "stretches In–O"}, {"frequency_cm-1": 512, "symmetry": "B2u (∥ b)", "relative_intensity": 13, "raman_active": false, "kinetic_energy": "O 94%", "motion": "stretches In–O"}, {"frequency_cm-1": 520, "symmetry": "B3u (∥ a)", "relative_intensity": 28, "raman_active": false, "kinetic_energy": "O 95%", "motion": "stretches In–O"}, {"frequency_cm-1": 532, "symmetry": "Au", "relative_intensity": null, "raman_active": false, "kinetic_energy": "O 96%", "motion": "stretches In–O"}, {"frequency_cm-1": 551, "symmetry": "B1u (∥ c)", "relative_intensity": 14, "raman_active": false, "kinetic_energy": "O 96%", "motion": "stretches In–O"}, {"frequency_cm-1": 566, "symmetry": "B1g", "relative_intensity": null, "raman_active": true, "kinetic_energy": "O 97%", "motion": "stretches In–O"}, {"frequency_cm-1": 607, "symmetry": "B2g", "relative_intensity": null, "raman_active": true, "kinetic_energy": "O 100%", "motion": "stretches In–O"}, {"frequency_cm-1": 614, "symmetry": "B3g", "relative_intensity": null, "raman_active": true, "kinetic_energy": "O 100%", "motion": "stretches In–O"}]}, "structure": {"cell": {"a": 5.958, "b": 8.205, "c": 5.676}, "sites": [["Pr", "4c", 0.0606, 0.25, 0.4812], ["In", "4a", 0, 0, 0], ["O", "4c", 0.4526, 0.25, 0.6182], ["O", "8d", 0.1971, 0.5618, 0.6945]], "relaxed_in": "r²SCAN", "starting_structure": "a calculated one from the Materials Project"}, "ground_state": {"method": "r²SCAN", "program": "our DFT code", "energy_above_hull_meV_per_atom": 0, "magnetic_order_without_4f_moments": "none"}, "notes_on_the_results": {"notes": ["The second strongest line, at 354 cm⁻¹, is 84% as strong as the strongest, so a small error could make them change places.", "The Born charges, as means over directions and each element's atoms, are 3.98 for Pr, 3.36 for In and −2.45 for O. A line's dipole needn't follow from the mean Born charges, since their principal values run from −2.98 to −1.94 for O.", "The remaining notes are on the crystal's structure and ground state.", "Learned potentials relaxed some other structures of this formula and put them higher, and DFT didn't calculate them, so one may still be lower."]}, "run_times": {"this_property": ["Our DFT code, r²SCAN DFPT Γ-point phonons, permittivity and Born charges with their ground state (20 atoms, 36 k-points, 144-point k-mesh for the field's response in a reduced basis): 27 min on 4 vCPUs (Intel Xeon 6975P-C)."]}}